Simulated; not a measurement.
{"material": "Cmcm TaB(010) on Fd-3m LaNi₂(100)", "family": "joints between two conductors", "design": {"substrate": "LaNi2", "film": "TaB", "fit": 1}, "method": "One abrupt interface between two stoichiometric slabs in vacuum, at 0 K, with the film strained to the substrate. Indices are on the axes of each space group's standard setting. Each crystal was relaxed beforehand in r²SCAN+rVV10 in VASP. The learned potential PET-MAD ranked its faces and endings, and with D3 chose the arrangement, and but for magnetic metals and some other magnets set the film's thinning and inner displacements and each slab's far face, which DFT holds as they are. r²SCAN+rVV10 in our DFT code (PAW, 480 eV, dipole correction) relaxed up to 6 Å on each side of the interface, and the same atoms of each slab alone, for up to three pairs of endings. The values are those of the pair with the highest work of separation less the cost of its two cuts, which is the potential's less what the bare slabs gain in DFT.", "check_against_measurements": {"summary": "The works were compared with published values for 30 pairs. The 6 pairs of solid elements, whose values rest on estimated surface energies, were 0.27 J/m² off (root mean square), but the 24 of a metal on a carbide, nitride or boride, mostly measured as liquid drops and then raised by 28% (the median by which the solid metals' calculated surface energies exceed their liquids' measured surface tensions), were 1.3 J/m² too high on average, and their differences hardly beat predicting none (1.15 against 1.26 J/m²). The work functions of 41 faces, nearly all of elements, were 0.31 eV off, and 0.11 eV too low on average. Works between other compounds, and the distance, are unchecked. About a fifth of the library was added after this comparison: most of its magnets, ordered alloys and semimetals, every crystal of over 24 atoms, and those with Pr, Nd or a noble gas.", "properties": {"work of separation": {"bar": "missed, with an error in a change of 1.18 J/m², against a bar of 0.45 and 1.44 for predicting no change", "least_change_taken_as_resolved": "1.45 J/m²"}, "contact potential": {"bar": "missed, with an error in a change of 0.41 eV, against a bar of 0.30 and 0.82 for predicting no change", "least_change_taken_as_resolved": "0.45 eV"}}}, "warnings": ["Nothing tests how far the two crystals would react in time, or whether this interface could be grown. Other faces, endings or oxygen contents can give very different values."], "caution": "Some of these results are doubtful; see the notes after them.", "substrate": {"formula": "LaNi2", "space_group": "Fd-3m", "lattice_lengths_A": [7.277, 7.277, 7.277], "face": "(100)", "cells_in_the_ending": 1, "outer_planes_before_relaxing": "Ni₂, La at 0.9 Å, Ni₂ at 1.8 Å, La at 2.7 Å", "on_the_relaxed_bare_face": "each element's outermost atom lies at a depth of 0.0 Å for La and 0.5 Å for Ni", "bare_work_function_eV": 3.04}, "film": {"formula": "TaB", "space_group": "Cmcm", "lattice_lengths_A": [3.273, 8.664, 3.15], "face": "(010)", "cells_in_the_ending": 1, "outer_planes_before_relaxing": "Ta, B at 0.7 Å, B at 1.8 Å, Ta at 2.5 Å", "on_the_relaxed_bare_face": "each element's outermost atom lies at a depth of 0.0 Å for Ta and 0.7 Å for B", "note": "The lattice lengths are the unstrained crystal's, and the bare levels the strained film's.", "bare_work_function_eV": 4.28}, "fit": "5 cells of TaB(010) on 2 of LaNi₂(100), with [201] along [001], in 53.0 Å² and 102 atoms; the film is strained by +3.3% and −0.6% in the plane and −0.4% along its normal", "values": {"work_of_separation_J_per_m2": 4.4, "shortest_distance_across_A": 2.1, "contact_potential_eV": 1.24}, "standard_errors": {}, "definitions": {"work_of_separation_J_per_m2": "The energy to part the interface into two relaxed slabs, with the film still strained.", "shortest_distance_across_A": "The shortest distance between an atom of the substrate and one of the film.", "contact_potential_eV": "The film's work function less the substrate's, on the bare faces that join."}, "search": ["the learned potential PET-MAD, with D3's dispersion, relaxed 96 placings of 6 pairs of endings, and has a work of separation of 4.31 J/m² for this one", "LaNi₂ ends, before relaxing and in one cell of its face, in Ni₂, La at 0.9 Å, Ni₂ at 1.8 Å, La at 2.7 Å", "TaB ends, before relaxing and in one cell of its face, in Ta, B at 0.7 Å, B at 1.8 Å, Ta at 2.5 Å"], "other_endings": ["in the same DFT with LaNi₂ ending in La, Ni₂ at 0.9 Å, La at 1.8 Å, Ni₂ at 2.7 Å, which ranks 0.29 J/m² behind: contact potential +1.63 eV and work of separation 4.03 J/m², with a bare work function of 2.65 eV for LaNi₂ and B–Ni nearest across (its joined cell's furthest atom, of La, moved 4.25 Å; less sure, for a rearranged joined cell, a rearranged bare slab and the start of a reaction or of mixing)", "in the same DFT with TaB ending in B, Ta at 0.7 Å, Ta at 2.5 Å, which ranks 0.64 J/m² behind: contact potential +1.89 eV and work of separation 3.49 J/m², with a bare work function of 4.93 eV for TaB and B–Ni nearest across (its joined cell's furthest atom, of Ni, moved 0.32 Å; less sure, for a rearranged bare slab)"], "bonding": "shortest distance across 2.10 Å (B–Ni, the film's atom first); contacts within 1.17 times their covalent radii and 0.7 Å of both atoms' shortest: B–Ni 7.6 per nm² at 2.10–2.19 Å, Ta–Ni 30.2 per nm² at 2.45–3.21 Å, Ta–La 5.7 per nm² at 3.02–3.30 Å, B–La 1.9 per nm² at 3.03 Å", "structure": {"cell_A": [[5.145, 5.145, 0.0], [-5.145, 5.145, 0.0], [0.0, 0.0, 38.4]], "symbols": "La Ni Ni La Ni Ni La Ni Ni La Ni Ni La Ni Ni La Ni Ni La Ni Ni La Ni Ni La Ni Ni La Ni Ni La Ni Ni La Ni Ni La Ni Ni La Ni Ni Ta B B Ta Ta B B Ta Ta B B Ta Ta B B Ta Ta B B Ta Ta B B Ta Ta B B Ta Ta B B Ta Ta B B Ta Ta B B Ta Ta B B Ta Ta B B Ta Ta B B Ta Ta B B Ta Ta B B Ta", "substrate_atoms": 42, "positions_from_the_learned_potential_A": [[-2.57, 5.13, 6.99], [0.0, 3.89, 8.08], [-0.0, 1.24, 8.08], [-2.57, 7.71, 8.85], [-1.34, 5.14, 9.74], [-3.81, 5.14, 9.74], [0.0, 2.57, 10.69], [-2.57, 6.44, 11.57], [2.57, 3.85, 11.57], [0.0, 0.0, 12.47], [1.29, 2.57, 13.38], [-1.29, 7.72, 13.38], [-2.58, 4.99, 14.41], [-0.03, 3.89, 15.15], [0.04, 1.33, 15.18], [2.47, 2.54, 15.97], [-1.17, 5.19, 17.18], [-3.85, 5.37, 17.41], [0.3, 2.89, 18.07], [-1.97, 6.73, 18.96], [4.41, 5.14, 19.08], [2.57, 5.13, 6.99], [0.0, 9.04, 8.08], [-0.0, 6.39, 8.08], [2.57, 7.71, 8.85], [3.81, 5.14, 9.74], [1.34, 5.14, 9.74], [0.0, 7.72, 10.69], [2.57, 6.44, 11.57], [-2.57, 3.85, 11.57], [-0.0, 5.15, 12.47], [1.29, 7.72, 13.38], [-1.29, 2.57, 13.38], [2.57, 5.23, 14.23], [0.03, 9.04, 15.1], [-0.01, 6.46, 15.13], [-2.36, 2.48, 16.43], [3.87, 5.25, 16.84], [1.27, 5.2, 16.78], [-0.07, 7.98, 17.53], [1.58, 5.86, 19.01], [-2.61, 3.94, 19.01], [1.91, 7.49, 31.41], [-0.14, 6.46, 30.71], [1.4, 5.94, 29.69], [-0.66, 4.91, 28.95], [1.4, 5.95, 27.15], [-0.66, 4.92, 26.45], [1.92, 7.49, 25.38], [-0.14, 6.46, 24.67], [1.92, 7.49, 22.86], [-0.14, 6.44, 22.15], [1.42, 5.93, 21.13], [-0.63, 4.96, 20.34], [0.88, 4.4, 31.41], [-1.17, 3.37, 30.71], [0.37, 2.86, 29.69], [-1.69, 1.83, 28.95], [0.37, 2.86, 27.15], [-1.69, 1.83, 26.45], [0.89, 4.4, 25.38], [-1.17, 3.37, 24.67], [0.89, 4.39, 22.85], [-1.16, 3.39, 22.14], [0.38, 2.86, 21.07], [-1.74, 1.86, 20.38], [-0.14, 1.31, 31.41], [2.94, 5.43, 30.71], [4.49, 4.91, 29.69], [2.43, 3.88, 28.95], [4.49, 4.92, 27.15], [2.43, 3.89, 26.45], [-0.14, 1.31, 25.38], [2.94, 5.43, 24.67], [-0.15, 1.32, 22.86], [2.94, 5.42, 22.15], [4.47, 4.92, 21.16], [2.49, 3.86, 20.34], [-1.17, 8.52, 31.41], [1.91, 2.34, 30.71], [-1.69, 6.97, 29.69], [-3.74, 5.94, 28.95], [-1.69, 6.97, 27.15], [-3.75, 5.95, 26.45], [-1.17, 8.52, 25.38], [1.92, 2.34, 24.67], [-1.18, 8.5, 22.85], [1.91, 2.33, 22.12], [-1.69, 6.95, 21.1], [-3.79, 5.9, 20.35], [-2.2, 5.43, 31.41], [-4.26, 4.4, 30.71], [-2.72, 3.88, 29.69], [0.37, 8.0, 28.95], [-2.72, 3.89, 27.15], [0.37, 8.0, 26.45], [-2.2, 5.43, 25.38], [-4.26, 4.4, 24.67], [-2.2, 5.44, 22.86], [-4.26, 4.41, 22.16], [-2.71, 3.91, 21.14], [0.39, 8.0, 20.43]], "relaxed_positions_A": [[-2.57, 5.13, 6.99], [0.0, 3.89, 8.08], [0.0, 1.24, 8.08], [-2.57, 7.71, 8.85], [-1.34, 5.14, 9.74], [-3.81, 5.14, 9.74], [0.0, 2.57, 10.69], [-2.57, 6.44, 11.57], [2.57, 3.85, 11.57], [0.0, 0.0, 12.47], [1.29, 2.57, 13.38], [-1.29, 7.72, 13.38], [-2.55, 5.0, 14.39], [-0.03, 3.88, 15.16], [0.03, 1.33, 15.18], [2.45, 2.52, 15.99], [-1.17, 5.19, 17.21], [-3.87, 5.33, 17.38], [0.31, 2.9, 18.1], [-1.94, 6.72, 19.01], [4.44, 5.08, 19.12], [2.57, 5.13, 6.99], [0.0, 9.04, 8.08], [0.0, 6.39, 8.08], [2.57, 7.71, 8.85], [3.81, 5.14, 9.74], [1.34, 5.14, 9.74], [0.0, 7.72, 10.69], [2.57, 6.44, 11.57], [-2.57, 3.85, 11.57], [0.0, 5.15, 12.47], [1.29, 7.72, 13.38], [-1.29, 2.57, 13.38], [2.56, 5.23, 14.25], [0.02, 9.07, 15.09], [-0.04, 6.43, 15.12], [-2.33, 2.5, 16.47], [3.88, 5.27, 16.87], [1.28, 5.2, 16.81], [-0.06, 7.97, 17.46], [1.55, 5.91, 19.04], [-2.66, 3.95, 19.04], [1.91, 7.49, 31.48], [-0.15, 6.46, 30.78], [1.4, 5.95, 29.76], [-0.66, 4.92, 29.02], [1.4, 5.95, 27.22], [-0.66, 4.92, 26.52], [1.91, 7.49, 25.45], [-0.14, 6.46, 24.74], [1.92, 7.5, 22.92], [-0.14, 6.45, 22.19], [1.43, 5.93, 21.19], [-0.63, 4.95, 20.37], [0.88, 4.4, 31.48], [-1.18, 3.37, 30.78], [0.37, 2.86, 29.76], [-1.69, 1.83, 29.02], [0.37, 2.86, 27.22], [-1.69, 1.83, 26.52], [0.88, 4.41, 25.45], [-1.17, 3.38, 24.74], [0.89, 4.4, 22.91], [-1.16, 3.4, 22.18], [0.37, 2.86, 21.13], [-1.72, 1.87, 20.42], [-0.15, 1.32, 31.48], [2.94, 5.43, 30.78], [4.49, 4.92, 29.76], [2.43, 3.89, 29.02], [4.49, 4.92, 27.22], [2.43, 3.89, 26.52], [-0.15, 1.32, 25.45], [2.94, 5.43, 24.74], [-0.15, 1.33, 22.92], [2.95, 5.43, 22.19], [4.47, 4.92, 21.21], [2.49, 3.86, 20.37], [-1.18, 8.52, 31.48], [1.91, 2.35, 30.78], [-1.69, 6.98, 29.76], [-3.75, 5.95, 29.02], [-1.69, 6.98, 27.22], [-3.75, 5.95, 26.52], [-1.17, 8.52, 25.45], [1.91, 2.34, 24.74], [-1.18, 8.51, 22.91], [1.91, 2.34, 22.16], [-1.68, 6.95, 21.17], [-3.8, 5.91, 20.38], [-2.21, 5.43, 31.48], [-4.26, 4.4, 30.78], [-2.72, 3.89, 29.76], [0.37, 8.01, 29.02], [-2.72, 3.89, 27.22], [0.37, 8.01, 26.52], [-2.2, 5.43, 25.45], [-4.26, 4.41, 24.74], [-2.21, 5.44, 22.91], [-4.27, 4.41, 22.2], [-2.72, 3.92, 21.19], [0.39, 8.0, 20.45]], "largest_force_eV_per_A": 0.022}, "notes_on_the_results": {"warnings": ["The joined cell has rearranged, moving an atom of Ni in LaNi₂ by 2.3 Å, and another search could end elsewhere.", "Alone, the slab of LaNi₂ has rearranged, moving an atom of Ni by 2.6 Å, much as in the joined cell. Its bare levels are that slab's, and the work is measured against it."]}, "run_times": ["structure search with the learned potential PET-MAD and D3 (102 atoms): 404 s on 16 vCPUs (AMD EPYC).", "r²SCAN+rVV10 relaxation of a slab in our DFT code, 7 runs (42 to 102 atoms): 42 to 331 s each on 16 vCPUs (AMD EPYC, Intel Xeon).", "r²SCAN+rVV10 single point of a slab in our DFT code, 7 runs (42 to 102 atoms): 31 to 501 s each on 16 vCPUs (AMD EPYC, Intel Xeon)."]}